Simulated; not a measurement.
{"formula": "K2Cu3FeF12", "space_group": "P-1", "property": "band gap", "method": {"name": "HSE06, without phonons or spin–orbit coupling", "program": "dft", "known_error": "In our tests on 44 magnetic insulators of 3d metals, HSE06 missed the measured gap, mostly an edge of absorption, by 0.7 eV on average, and was usually too wide."}, "notes": ["HSE06 can hold up moments and open a false gap in a compound that is really a metal, as many with one d electron or a mixed valence are.", "Coordinates of k are in the reciprocal axes of the conventional cell.", "The remaining notes are on the crystal's structure and ground state.", "r²SCAN+U can choose the wrong magnetic order, or give one to a crystal that really has none."], "values": {"band_gap_eV": 1.23, "gap_type": "direct", "valence_top_at": "zone-boundary point k = (0.5, 0.5, 0)", "conduction_bottom_at": "zone-boundary point k = (0.5, 0.5, 0)", "least_direct_gap_eV": 1.23, "sizes_of_the_largest_moments_within_atomic_spheres_μB": {"Fe": 4.03, "Cu": 1.24, "F": 0.14}}, "structure": {"cell": {"a": 6.615, "b": 7.118, "c": 7.207, "alpha": 61.57, "beta": 87.74, "gamma": 62.91}, "sites": [["K", "2i", 0.4074, 0.646, 0.6996], ["Cu", "1a", 0, 0, 0], ["Cu", "1c", 0, 0.5, 0], ["Cu", "1d", 0.5, 0, 0], ["Fe", "1g", 0, 0.5, 0.5], ["F", "2i", 0.0421, 0.3722, 0.3016], ["F", "2i", 0.0856, 0.1651, 0.7373], ["F", "2i", 0.1248, 0.713, 0.9724], ["F", "2i", 0.302, 0.8795, 0.146], ["F", "2i", 0.3123, 0.4116, 0.5458], ["F", "2i", 0.3488, 0.2673, 0.0402]], "relaxed_in": "r²SCAN+U (U = 2.5 eV on Fe)", "starting_structure": "a guess, made by putting other elements into a known structure and scaling its cell"}, "ground_state": {"method": "r²SCAN+U", "program": "dft", "energy_above_hull_meV_per_atom": 18, "band_gap_eV": 0.07, "magnetic_order": "ferrimagnetic"}, "notes_on_the_results": {"notes": ["Both edges belong to the majority spin.", "The conduction bands are as low at the zone-boundary point k = (0, 0.5, 0), to within 0.01 eV.", "The remaining notes are on the crystal's structure and ground state.", "The crystal's relaxation began in space group R-3m with 18 atoms in the primitive cell, and didn't keep that symmetry."]}, "run_times": {"this_property": ["HSE06 single point with band energies, 2 runs (18 atoms, 36 k-points, spin-polarised): 78 s (bands at 6 k-points) and 2.1 min (bands at 7 k-points) on 16 vCPUs (Intel Xeon)."]}}